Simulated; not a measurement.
{"formula": "SrCe(AsO4)2", "space_group": "I-4", "property": "effective masses", "method": {"name": "r²SCAN without spin–orbit coupling or phonons, as the bare bands' conductivity masses, averaged over each edge's carriers at 300 K", "program": "The DFT code and BoltzTraP2 26.3.1"}, "notes": ["A carrier's mass is the harmonic mean over directions.", "The distance to the next band is the least at one k-point, among the states within 0.1 eV of the edge.", "Values are capped at 50 mₑ. A heavier mass is only rough, and the interpolation's noise can make it far too light.", "Coordinates of k are in the reciprocal axes of the conventional cell.", "The remaining notes are on the crystal's structure and ground state.", "The gap in r²SCAN is typically 20 to 30% too narrow, by our tests."], "caution": "Some of these results are doubtful; see the notes after them.", "structure": {"cell": {"a": 5.126, "c": 11.577}, "sites": [["Sr", "2a", 0, 0, 0], ["Ce", "2c", 0, 0.5, 0.25], ["As", "2b", 0, 0, 0.5], ["As", "2d", 0, 0.5, 0.75], ["O", "8g", 0.1257, 0.2443, 0.4178], ["O", "8g", 0.1495, 0.7458, 0.8224]], "relaxed_in": "r²SCAN", "starting_structure": "a calculated one from the Alexandria database"}, "values": {"electron_mass_mₑ": "over 50", "electron_masses_by_direction_mₑ": {"in the ab plane": "over 50", "along c": "over 50"}, "electron_density_of_states_mass_mₑ": "over 50", "conduction_bottom_at": "near k = (0.22, 0.35, 0)", "distance_to_the_next_conduction_band_eV": 0.01, "hole_mass_mₑ": 11, "hole_masses_by_direction_mₑ": {"in the ab plane": 9.6, "along c": 13}, "hole_density_of_states_mass_mₑ": 19, "effective_density_of_valence_states_at_300_K_per_cm3": 2.1e+21, "valence_top_at": "zone-boundary point k = (0.5, 0.5, 0)", "distance_to_the_next_valence_band_eV": 0.0}, "ground_state": {"method": "r²SCAN", "program": "dft", "energy_above_hull_meV_per_atom": 0, "magnetic_order": "none"}, "notes_on_the_results": {"notes": ["Electrons, whose edge lies at a point near k = (0.22, 0.35, 0): 110 mₑ in the ab plane and 150 along c, with a harmonic mean of 120. Their density-of-states mass, with all bands and valleys, is 53 mₑ. At the edge's own wavevector, the next band lies 0.05 eV higher. Among the states within 0.1 eV of the edge, that vertical distance falls to about 0.01 eV.", "HSE06 puts the valence top at Γ, so the holes' masses may differ from these.", "The gap of these bands, 1.58 eV, is well under HSE06's with spin–orbit coupling, 2.72, so their edges may be other states than the real ones, or have other shapes.", "The conduction band may be cerium's 4f, which r²SCAN misplaces."], "on_the_method": {"known_error": "We have no test on bands as narrow as its electrons' and holes', whose masses depend strongly on the functional, and whose real carriers often hop as small polarons."}}, "run_times": {"this_property": ["r²SCAN single point with band energies, 2 runs (12 atoms, 75 k-points): 11 s (bands at 1 k-point) and 13 s (bands at 67 k-points) on 4 vCPUs (Intel Xeon).", "r²SCAN single point with band energies, 4 runs (12 atoms, 75 k-points): from 6 s (bands at 147 k-points) to 28 s (bands at 300 k-points) on 16 vCPUs, summing to 73 s.", "BoltzTraP2, band interpolation and Boltzmann transport (12 atoms, 13 bands, 474 irreducible k-points): 11 s on 4 vCPUs (AMD EPYC).", "Together these used 22 vCPU-minutes."]}}